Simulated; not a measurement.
{"formula": "MgWRu2", "space_group": "Fm-3m", "property": "surface energy and work function", "of": {"face": "(1 0 0)", "terminations": ["2 Ru, with MgW at 1.54 Å beneath it as cut", "MgW, with 2 Ru at 1.54 Å beneath it as cut"]}, "method": {"name": "r²SCAN on a slab", "program": "dft", "known_error": "In our r²SCAN tests, work functions were 0.2 eV too low on average and up to 0.7 (37 faces of 16 crystals), and five elements' mean surface energies within 21% of measurement; compounds' are untested."}, "notes": ["The surface stress is rough: in our test on one face of a metal, it went from 0.8 to 1.9 N/m with the mesh and the thickness.", "The cut breaks 21.2 Mg–Ru (2.66 Å), 21.2 W–Ru (2.66 Å), 10.6 Mg–W (3.07 Å) and 10.6 Ru–Ru (3.07 Å) bonds per nm², for the two new faces together.", "The slab's two sides differ, so its energy and stress are their means, and any pair of numbers is in the order of the terminations.", "The slab is bare and stoichiometric. A learned potential (PET-OMat) chose its cut and starting positions, from which r²SCAN relaxed it, with its middle held. A reconstruction may have been missed, and no other thickness was tried.", "The values leave out spin–orbit coupling."], "structure": {"cell": {"a": 6.145}, "sites": [["Mg", "4a", 0, 0, 0], ["W", "4b", 0.5, 0.5, 0.5], ["Ru", "8c", 0.25, 0.25, 0.25]], "relaxed_in": "r²SCAN", "starting_structure": "a calculated one from the Materials Project", "slab": {"atoms": 20, "thickness_A": 15.4, "surface_cell": {"a": 4.35, "b": 4.35, "gamma": 90.0}}}, "values": {"mean_surface_energy_J_per_m2": 3.08, "work_function_eV": [4.01, 4.13], "mean_tensile_surface_stress_averaged_over_directions_N_per_m": 2.5, "outer_atoms_move_out_from_slab_middle_A": [{"Ru": -0.19}, {"W": -0.24, "Mg": 0.37}]}, "ground_state": {"method": "r²SCAN", "program": "dft", "energy_above_hull_meV_per_atom": 0, "magnetic_order": "none"}, "notes_on_the_results": {"notes": ["Another cut of this face gives 3.03 J/m²."]}, "run_times": {"this_property": ["The learned potential PET-OMat, first guess at the structure, which DFT may not use (4 atoms): 14 s on 4 vCPUs (AMD EPYC).", "The learned potential PET-OMat, screening and relaxations of candidate slabs, 3 runs (at most 112 atoms): from 22 s (1 face) to 50 s (8 faces) on 16 vCPUs, summing to 94 s.", "r²SCAN relaxation in a fixed cell (28 atoms, 54 k-points, cell with vacuum, 5 steps): 77 s on 4 vCPUs (Intel Xeon 6975P-C).", "r²SCAN single point, 3 runs: from 51 s (4 atoms, 3,510 k-points) to 86 s (28 atoms, 117 k-points, cell with vacuum) on 4 vCPUs, summing to 3.2 min.", "r²SCAN relaxation in a fixed cell, 4 runs (cell with vacuum, 5 steps): from 17 s (16 atoms, 81 k-points) to 54 s (40 atoms, 36 k-points) on 16 vCPUs (Intel Xeon), summing to 2.4 min.", "r²SCAN single point, 3 runs: from 52 s (4 atoms, 3,718 k-points) to 69 s (8 atoms, 1,782 k-points) on 4 vCPUs (Intel Xeon), summing to 3.0 min.", "r²SCAN single point, 4 runs: from 39 s (20 atoms, 169 k-points, cell with vacuum) to 2.5 min (40 atoms, 81 k-points, cell with vacuum) on 16 vCPUs (Intel Xeon), summing to 6.1 min.", "Together these used 3.2 vCPU-hours.", "These runs were for 5 cuts of its faces together."]}}